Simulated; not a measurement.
{"series": "The V–Si system", "what_changes": "the share of Si, and with it the structure", "about": "These values are gathered from the members' own records, and the series may have further members that aren't given here. A pair of members is compared in the methods that have both. The methods disagree on it if two put it in opposite orders, each by more than any stated margin, and it's otherwise too close to tell if one is within that margin. Signs are counted likewise. A percentage is null where the mean size is within the margin. Agreement between methods doesn't show that they're right.", "quantities": [{"quantity": "the mean ρλ at 295 K, in 1e-16 Ω m²", "methods_and_checks": ["Plane-wave PAW DFT in our DFT code, on perfect crystals, each at its functional's own 0 K lattice."], "members": [{"member": "Cu (fcc), as the reference", "r²SCAN": 6.57, "PBEsol": 6.52, "RPBE": 6.92, "r²SCAN with spin–orbit coupling": 6.58, "LAK": 6.59, "TASK": 6.57, "HSE06": 6.58, "r²SCAN in VASP": 6.57}, {"member": "V (bcc)", "note": "In HSE06 the program warned of a possible lower state, with a gap or unpaired spins, though true metals can get that warning too. A search of the primitive cell found one 37 meV an atom lower, with moments of up to 0.72 µB. All other HSE06 values here are of the higher state. In HSE06 the lower one's mean ρλ is 5.11e-16 Ω m², or 1.42 times the higher one's. Hybrids tend to overstate metals' magnetism, and no finer mesh was tried, so the real crystal may have no such state.", "r²SCAN": 3.52, "PBEsol": 3.37, "RPBE": 3.59, "r²SCAN with spin–orbit coupling": 3.52, "LAK": 3.65, "TASK": 3.58, "HSE06": 3.59}, {"member": "V3Si (A15)"}, {"member": "VSi2 (C40)", "r²SCAN": 17.5, "PBEsol": 16.2, "RPBE": 17.3, "r²SCAN with spin–orbit coupling": 17.5, "LAK": 18.0, "TASK": 18.4, "HSE06": 20.5}]}, {"quantity": "the bulk's mean phonon-limited resistivity at 295 K, in µΩ cm", "methods_and_checks": [{"for": ["Cu (fcc), as the reference", "V (bcc)"], "about": "Plane-wave PAW DFT in our DFT code, on perfect crystals, each at its functional's own 0 K lattice. The linearised Boltzmann equation was solved with harmonic phonons and their couplings from density-functional perturbation theory. It leaves out thermal expansion, anharmonicity, defects, and scattering by other electrons or by spins. A mean resistivity is that of the mean conductivity. A mean free path is the Fermi surface's ρλ over the resistivity, unless it's weighted by the current. This method passed its lab check on elemental metals. At room temperature the main method differed from the measured phonon-limited resistivities of 7 nonmagnetic cubic metals by 8% on average (6 too low), and gave no value for one hexagonal one. In the one magnet, whose scattering by spins it leaves out, it was 55% too low. It differed from less certain values for Ru by 13% on average (all too low)."}, {"for": ["V3Si (A15)", "VSi2 (C40)"], "about": "Plane-wave PAW DFT in our DFT code, on perfect crystals, each at its functional's own 0 K lattice. The linearised Boltzmann equation was solved with harmonic phonons and their couplings from density-functional perturbation theory. It leaves out thermal expansion, anharmonicity, defects, and scattering by other electrons or by spins. A mean resistivity is that of the mean conductivity. A mean free path is the Fermi surface's ρλ over the resistivity, unless it's weighted by the current. This method missed its lab check. At room temperature the main method differed from the measured phonon-limited resistivities of 10 compounds by a factor of 1.6 on average (7 too low). Studies of one compound can differ by 70%. It differed from 16 less certain values, most of which include defects' resistance, by a factor of 1.9 on average (15 too low)."}], "members": [{"member": "Cu (fcc), as the reference", "r²SCAN": 1.66, "PBEsol": 1.62, "RPBE": 1.87}, {"member": "V (bcc)", "note": "By 295 K its mean free path is as short as 1.2 nm, or a few atomic spacings, where the Boltzmann equation is unreliable.", "r²SCAN": 29.5, "PBEsol": 23.0, "RPBE": 25.7}, {"member": "V3Si (A15)"}, {"member": "VSi2 (C40)", "r²SCAN": 51.1, "PBEsol": 47.1, "RPBE": 52.3}]}, {"quantity": "the mean resistivity of a 10 nm square line with diffuse walls at 295 K, in µΩ cm", "methods_and_checks": ["Plane-wave PAW DFT in our DFT code, on perfect crystals, each at its functional's own 0 K lattice. Each film or square line is a flawless single crystal at 295 K, with the bulk's bands, and with walls that are assumed to scatter every electron diffusely. Grain boundaries, liners, surface states and confinement are left out, so the narrowest widths only show that model's limit. It's solved in the relaxation-time approximation, in which each state takes the transport time of the nearest patch of the Fermi surface in the bulk's full Boltzmann solution for scattering by phonons. A mean is over 192 evenly spread orientations, as for long grains in series. This model passed its lab check on elemental metals' films. With diffuse faces the main method differed from 16 measured rises in resistivity of thin single-crystal films, of 6 elemental metals and nearly all from one laboratory, by 39% on average (12 too low), where our limit for passing is 50%, and gave about half of the one magnet's. It differed from 12 less certain values by a factor of 1.5 on average. An earlier study of this model missed a stricter limit on more films. Lines are unchecked. No compound has a firm check."], "members": [{"member": "Cu (fcc), as the reference", "r²SCAN": 8.12, "PBEsol": 8.03, "RPBE": 8.68}, {"member": "V (bcc)", "note": "By 295 K its mean free path is as short as 1.2 nm, or a few atomic spacings, where the Boltzmann equation is unreliable.", "r²SCAN": 32.6, "PBEsol": 26.0, "RPBE": 28.9}, {"member": "V3Si (A15)"}, {"member": "VSi2 (C40)", "r²SCAN": 75.8, "PBEsol": 68.0, "RPBE": 74.9}]}]}